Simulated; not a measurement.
{"formula": "CrSi2", "space_group": "P6_222", "property": "point defect", "of": {"defect": "P on Si's site"}, "method": {"name": "HSE06 supercell at one k-point, with the atoms held where r²SCAN left them after a search in PBEsol, and corrected for its size", "program": "VASP 6.6.1, with our DFT code for the band gap and the permittivities, and pydefect 0.10.1 for the correction", "known_error": "Twenty donors' levels were 0.13 eV from measured ones on average, but the eight deeper than 0.1 eV were 0.3 off and the worst 1.2."}, "notes": ["Charges from +1 to −1 were calculated, in a supercell of 72 atoms whose images lie 9.9 Å apart. There, at one mean-value k-point, away from Γ, VASP relaxed seven defect structures with PBEsol, and then, with r²SCAN, the best at each charge that the defect held. A relaxation stops, often at its first step in the second functional, once it is predicted to gain under 4 meV more in the first or 8 meV in the second, and that gain is counted. One that runs out of steps may have up to 50 meV left. The size correction (after Kumagai and Oba) uses a static permittivity of 49 to 56 by axis.", "Only the nearest neighbours are listed, so longer bonds may be left out.", "The remaining notes are on the crystal's structure and ground state.", "A real form can lie above another if it is made at high pressure or temperature. DFT can also misrank two forms, as r²SCAN puts rutile above anatase, and hcp Co above bcc.", "r²SCAN puts the magnetic metals Cr, Fe and Co too low in energy beside many of their compounds, so one that has been made can seem unstable, most of all where that element is among its competing phases.", "In an intermetallic compound, boride, carbide or silicide of a transition metal, the gap in r²SCAN can be too wide as well as too narrow."], "caution": "Some of these results are doubtful; see the notes after them.", "structure": {"cell": {"a": 4.365, "c": 6.314}, "sites": [["Cr", "3c", 0.5, 0, 0], ["Si", "6i", 0.1662, 0.3324, 0]], "relaxed_in": "r²SCAN", "starting_structure": "a measured one from the Crystallography Open Database"}, "values": {"host_band_gap_eV": 1.38, "stable_charges": [1, 0], "transition_levels": [{"charges": "+1/0", "above_valence_band_eV": 1.03, "below_conduction_band_eV": 0.35}]}, "ground_state": {"method": "r²SCAN", "program": "our DFT code", "energy_above_hull_meV_per_atom": 21, "magnetic_order": "none"}, "notes_on_the_results": {"notes": ["VASP then ran HSE06 on two of the defect's structures and on the perfect cell, with the atoms held. Those are the states that were stable in r²SCAN or might become so, and the hybrid hasn't tested any other charge. The valence-band top is the perfect cell's highest level, moved by r²SCAN's step from its k-point to the true top, and the gap of 1.4 eV is HSE06's by our DFT code.", "As the Fermi level rises through the gap, the defect's charge goes from +1 to 0. (+1/0) lies 1.03 eV above the valence-band top and 0.35 eV below the conduction-band bottom. No negative state was found to be stable in the gap.", "Counting from the valence-band top, the study from r²SCAN's energies, in the same gap, has (+1/0) shallow, under 0.01 eV from the conduction-band bottom by a hydrogen-like model.", "At a charge of +1, it has 5 Cr at 2.41 to 2.49 Å and 5 Si at 2.46 to 2.56 Å, where Si had 5 Cr at 2.45 to 2.52 Å and 5 Si at 2.45 to 2.52 Å. At a charge of 0, with one unpaired electron and 47% of the atoms' spin on two Cr, it has 5 Cr at 2.40 to 2.50 Å and 5 Si at 2.46 to 2.55 Å, where Si had 5 Cr at 2.45 to 2.52 Å and 5 Si at 2.45 to 2.52 Å.", "At a charge of 0, HSE06 leaves a force of 1.3 eV/Å, net of any in the perfect cell, on an atom, so that state might gain up to some tenths of an eV by relaxing.", "The remaining notes are on the crystal's structure and ground state.", "The crystal lies 21 meV per atom above another structure of this formula, one from the Materials Project in space group I4/mmm."]}, "run_times": {"this_property": ["Our DFT code, r²SCAN single point (9 atoms, 108 k-points): 5 s on 4 vCPUs (AMD EPYC).", "Our DFT code, HSE06 single point with band energies (9 atoms, 180 k-points, bands at 2 k-points): 39 s on 16 vCPUs (AMD EPYC).", "Our DFT code, r²SCAN single point with band energies (9 atoms, 245 k-points, bands at 4 k-points): 5 s on 4 vCPUs (AMD EPYC).", "Our DFT code, r²SCAN DFPT Γ-point phonons, permittivity and Born charges with their ground state (9 atoms, 486 k-points, 486-point k-mesh for the density and further k-points of its own for the field's response): 30 s on 16 vCPUs (AMD EPYC).", "pydefect, finite-size charge corrections, 7 runs: 2 to 3 s each on 4 vCPUs (AMD EPYC), summing to 15 s.", "Its runs, timed or not, include those on the perfect crystal, and the semilocal search for the defect's structures."]}}